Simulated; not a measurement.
{"formula": "C12H10Br2Se2", "space_group": "P2_1", "property": "orbital make-up of the electronic states", "method": {"name": "r²SCAN+rVV10, with Löwdin's projections of the states", "program": "our DFT code", "known_error": "In our tests on 61 crystals, our DFT code and VASP agreed within 0.05 eV on a centre and 1 point on a share nine times in ten, but another choice of orbitals often changes a share by 10 to 60% of itself, and typically moves a centre by 0.1 eV, or by 0.3 for an early metal's d and 0.7 for a metal's p."}, "notes": ["Our DFT code projects the states on free atoms' orbitals, made orthogonal by Löwdin's method, and our own script averages over energy, so counts and shares are approximate.", "A shell's centre is the mean energy of the middle 80% of its filled states, over all its element's atoms, and its marks are the means around their 10% and 90% points. Its count includes its share of the bonds, so a formally empty shell has one too.", "Energies are from the valence-band top, and states are counted down to −12 eV, or −17 for C 2p, Se 4p and Br 4p. A shell may have gaps between its marks, so its centre is a mean and needn't be a level. Weight in a distant band can pull a mark far out, and the centre too.", "The shares of the highest filled and the lowest empty state are means over any states that are degenerate with them. Those within 0.3 eV can differ, since a flatter band nearby can outweigh that state.", "The rest of the states lies in shells that aren't named, such as most elements' outer s, or in no orbital, as between the atoms.", "These states are calculated without spin–orbit coupling, which would split Br 4p and Se 4p."], "caution": "The crystal's structure or ground state is in some doubt; see the notes after the results.", "structure": {"cell": {"a": 6.015, "b": 7.017, "c": 15.479, "beta": 91.19}, "sites": [["C", "2a", 0.0089, -0.0019, 0.4336], ["C", "2a", 0.0688, 0, 0.5208], ["C", "2a", 0.0892, 0.2782, 0.0074], ["C", "2a", 0.0926, 0.2674, 0.9177], ["C", "2a", 0.1611, 0.0611, 0.3735], ["C", "2a", 0.2593, 0.3717, 0.0525], ["C", "2a", 0.2785, 0.0642, 0.5467], ["C", "2a", 0.2645, 0.3555, 0.8737], ["C", "2a", 0.3693, 0.1316, 0.3988], ["C", "2a", 0.427, 0.1322, 0.4863], ["C", "2a", 0.4311, 0.4579, 0.0081], ["C", "2a", 0.4328, 0.4525, 0.9184], ["H", "2a", 0.0369, 0.6909, 0.1174], ["H", "2a", 0.0464, 0.712, 0.9584], ["H", "2a", 0.0478, 0.4506, 0.4316], ["H", "2a", 0.1542, 0.4477, 0.5865], ["H", "2a", 0.2581, 0.3794, 0.1224], ["H", "2a", 0.3266, 0.0613, 0.6145], ["H", "2a", 0.4113, 0.6853, 0.4927], ["H", "2a", 0.4356, 0.0221, 0.1163], ["H", "2a", 0.4843, 0.1832, 0.351], ["H", "2a", 0.4367, 0.0311, 0.9567], ["Se", "2a", 0.094, 0.0469, 0.252], ["Se", "2a", 0.2702, 0.3417, 0.7493], ["Br", "2a", 0.1151, 0.8429, 0.7588], ["Br", "2a", 0.3437, 0.6764, 0.2565]], "relaxed_in": "r²SCAN+rVV10", "starting_structure": "a measured one from the Crystallography Open Database"}, "values": {"filled_shells": {"C 2p": {"electrons_per_atom": 3.1, "centre_eV": null, "lower_mark_eV": null, "upper_mark_eV": -1.3}, "H 1s": {"electrons_per_atom": 0.7, "centre_eV": -5.89, "lower_mark_eV": -9.8, "upper_mark_eV": -3.2}, "Se 4p": {"electrons_per_atom": 3.8, "centre_eV": null, "lower_mark_eV": null, "upper_mark_eV": -0.3}, "Br 4p": {"electrons_per_atom": 5.3, "centre_eV": -2.1, "lower_mark_eV": -4.6, "upper_mark_eV": -0.9}}, "shares_within_0.3_eV_of_the_valence_band_top_percent": {"Se 4p": 64, "Br 4p": 21, "C 2p": 12, "the rest": 2}, "shares_within_0.3_eV_of_the_conduction_band_bottom_percent": {"Se 4p": 42, "Br 4p": 39, "C 2p": 13, "the rest": 6}, "shares_of_the_highest_filled_state_percent": {"Se 4p": 66, "Br 4p": 23, "C 2p": 10, "the rest": 2}, "shares_of_the_lowest_empty_state_percent": {"Se 4p": 41, "Br 4p": 39, "C 2p": 13, "the rest": 6}}, "ground_state": {"method": "r²SCAN+rVV10", "program": "our DFT code", "energy_above_hull_meV_per_atom": 154, "magnetic_order": "none"}, "notes_on_the_results": {"notes": ["Part of C 2p lies far down, among the s bands, which pull its lower mark down to −11.4 eV, and can pull its centre too, which comes out at −5.23 eV, so neither is given as a value.", "Part of Se 4p lies far down, among the s bands, which pull its lower mark down to −7.7 eV, and can pull its centre too, which comes out at −3.28 eV, so neither is given as a value.", "The remaining notes are on the crystal's structure and ground state.", "In our tests on crystals of molecules, so narrow a gap in r²SCAN+rVV10 was typically 25 to 40% narrower than HSE06's, which may itself be too narrow."]}, "run_times": {"this_property": ["Our DFT code, r²SCAN+rVV10 single point with density of states (52 atoms, 48 k-points, 288-point k-mesh for the density of states): 3.0 min on 16 vCPUs (AMD EPYC)."]}}